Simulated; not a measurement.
{"formula": "PBr7", "space_group": "Pnma", "property": "dielectric response", "method": {"name": "r²SCAN perturbation theory for the field, and r²SCAN+rVV10 finite displacements for the vibrations, at 0 K", "program": "dft", "known_error": "In our tests against measurements, in r²SCAN, electronic permittivities of main-group and closed-shell compounds were typically 4% too high (65 crystals), and static ones under 20 were 4% off (85, mostly measured at room temperature)."}, "notes": ["The indices and the reflectance, at normal incidence, hold well below the gap and above the vibrations, and the polarisability is by Clausius and Mossotti's relation. A single permittivity is a mean over directions, and the single index and the reflectance follow from the mean electronic permittivity. The principal indices are listed lowest first, and the birefringence is their spread.", "Tensors have x along a and y in the plane of a and b, and a Born tensor is that of the atom at its site's listed position, with a row for each direction of the field. An element's sites are numbered in the structure's order.", "The listed frequencies are harmonic, at Γ and transverse, with each degenerate set given once. Stability away from Γ wasn't calculated.", "The remaining notes are on the crystal's structure and ground state.", "The gap of a halide in r²SCAN+rVV10 is typically 25 to 35% too narrow, by our tests."], "caution": "Some of these results are doubtful; see the notes after them.", "values": {"static_permittivity": 9.84, "electronic_permittivity": 4.92, "ionic_permittivity": 4.92, "refractive_index": 2.22, "principal_refractive_indices": [2.03, 2.243, 2.366], "birefringence": 0.335, "reflectance_below_the_gap": 0.143, "electronic_polarisability_Å3_per_formula_unit": 34.7, "static_permittivity_tensor": [[10.9, 0, 0], [0, 8.25, 0], [0, 0, 10.3]], "electronic_permittivity_tensor": [[5.6, 0, 0], [0, 4.12, 0], [0, 0, 5.03]], "born_charges_e": [{"site": "P", "mean": 2.28, "tensor": [[2.4, 0, 0.21], [0, 2.21, 0], [0.16, 0, 2.23]]}, {"site": "Br1", "mean": -0.07, "tensor": [[-0.48, 0, 0.66], [0, -0.47, 0], [0.25, 0, 0.74]]}, {"site": "Br2", "mean": -2.23, "tensor": [[-2.86, 0, 0.34], [0, -1.44, 0], [0.46, 0, -2.38]]}, {"site": "Br3", "mean": -0.79, "tensor": [[-1.6, 0, -0.54], [0, -0.3, 0], [-0.65, 0, -0.46]]}, {"site": "Br4", "mean": 0.91, "tensor": [[2.68, 0, 2.21], [0, -0.34, 0], [2.11, 0, 0.39]]}, {"site": "Br5", "mean": -0.5, "tensor": [[-0.8, 0, 0.51], [0, -0.24, 0], [0.26, 0, -0.46]]}, {"site": "Br6", "mean": 0.2, "tensor": [[0.33, -0.7, -0.58], [-0.74, 0.29, 0.49], [-0.33, 0.33, -0.03]]}], "infrared_active_frequencies_cm-1": [31, 33, 35, 38, 48, 50, 54, 54, 54, 61, 63, 71, 76, 77, 93, 96, 103, 105, 106, 106, 110, 113, 125, 146, 150, 160, 161, 215, 216, 232, 232, 458, 459, 471, 477, 479], "permittivity_that_each_adds": [0.19, 0.01, 0.35, 0.06, 0.04, 0.12, 0.07, 0.42, 0.26, 0.04, 0.12, 0.33, 0.48, 0.43, 0.09, 0.0, 0.39, 0.15, 0.0, 0.63, 0.07, 0.04, 0.19, 0.05, 0.01, 0.0, 0.03, 0.02, 0.14, 0.03, 0.05, 0.0, 0.03, 0.03, 0.04, 0.0], "other_optical_frequencies_cm-1": [17, 19, 22, 25, 27, 30, 31, 32, 38, 40, 43, 44, 44, 45, 49, 53, 54, 57, 57, 59, 62, 65, 67, 72, 73, 74, 79, 91, 96, 98, 101, 102, 102, 102, 106, 107, 108, 115, 117, 127, 127, 129, 144, 148, 152, 153, 216, 217, 230, 240, 454, 457, 460, 460, 461, 462, 479], "highest_polar_longitudinal_frequency_cm-1": 483}, "structure": {"cell": {"a": 9.432, "b": 7.595, "c": 14.328}, "sites": [["P", "4c", 0.1124, 0.25, 0.153], ["Br", "4c", 0.0708, 0.25, 0.3017], ["Br", "4c", 0.065, 0.25, 0.5232], ["Br", "4c", 0.0848, 0.25, 0.7985], ["Br", "4c", 0.3121, 0.25, 0.8766], ["Br", "4c", 0.4137, 0.25, 0.4223], ["Br", "8d", 0.2369, 0.0226, 0.1133]], "relaxed_in": "r²SCAN+rVV10", "starting_structure": "a measured one from the Crystallography Open Database"}, "ground_state": {"method": "r²SCAN+rVV10", "program": "dft", "energy_above_hull_meV_per_atom": 0, "magnetic_order": "none"}, "notes_on_the_results": {"notes": ["Of the 4.92 that the ions add to the mean permittivity, 0.63 comes from the vibration at 106 cm⁻¹ (kinetic energy 99% Br), 0.48 from that at 76 cm⁻¹ (96% Br) and 0.43 from that at 77 cm⁻¹ (99% Br). The lowest vibration that adds 0.1 or more is at 31 cm⁻¹ (99% Br), and adds 0.19. The polar vibrations' mean frequency, weighted by what each adds and taken over inverse squares, is 62 cm⁻¹.", "The lowest optical vibration's kinetic energy is 99% Br, and the highest one's 84% P and 16% Br.", "The lowest frequency is too near zero to tell whether the crystal would distort, since for such a vibration a real one under 20 cm⁻¹ can't be told from an imaginary one.", "The structure's symmetry forbids piezoelectricity.", "The remaining notes are on the crystal's structure and ground state.", "Its volume ends 6% smaller than in the measured structure from which it began. The calculation leaves out thermal and zero-point expansion."]}, "run_times": {"this_property": ["r²SCAN+rVV10 finite-difference Γ-point phonons with their ground state (32 atoms, 18 k-points): 8.6 min on 16 vCPUs (Intel Xeon).", "r²SCAN DFPT permittivity and Born charges with their ground state (32 atoms, 18 k-points, further k-points of its own for the field's response): 74 s on 16 vCPUs (Intel Xeon).", "Together these used 2.6 vCPU-hours."]}}